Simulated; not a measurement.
{"formula": "Ir2GeSb", "space_group": "Pmc2_1", "property": "Mössbauer parameters", "of": {"nucleus": "193Ir"}, "method": {"name": "r²SCAN", "program": "dft", "known_error": "These runs use's own PAW data, which differ from the ground state's."}, "notes": ["Spin–orbit coupling is left out, which can move the gradients at and beside Ir and Sb. In our tests it moved some heavy elements' by next to nothing, and Bi's in Bi₂Se₃ by over half."], "values": {"sites": {"Ir1": {"isomer_shift_mm_per_s": -1.05, "quadrupole_splitting_mm_per_s": 1.9, "Vzz_1e21_V_per_m2": 12.3, "asymmetry": 0.12, "Vzz_axis": "along a"}, "Ir2": {"isomer_shift_mm_per_s": -0.99, "quadrupole_splitting_mm_per_s": 2.07, "Vzz_1e21_V_per_m2": 12.6, "asymmetry": 0.67, "Vzz_axis": "along a"}}, "mean_isomer_shift_mm_per_s": -1.02}, "structure": {"cell": {"a": 3.791, "b": 6.469, "c": 5.685}, "sites": [["Ir", "2a", 0, 0.0718, 0], ["Ir", "2b", 0.5, 0.469, 0.0233], ["Ge", "2a", 0, 0.3539, 0.7243], ["Sb", "2b", 0.5, 0.1612, 0.329]], "relaxed_in": "r²SCAN", "starting_structure": "a calculated one from the Open Quantum Materials Database"}, "ground_state": {"method": "r²SCAN", "program": "dft", "energy_above_hull_meV_per_atom": 42, "magnetic_order": "none"}, "notes_on_the_results": {"notes": ["The parameters are for atoms at rest. Velocities are for the γ ray of 73 keV. The splitting has the sign of eQVzz, for the ground level's tabulated quadrupole moment Q of +751 mb (Stone, IAEA, INDC(NDS)-0833, 2021). A site's number counts its element's sites in the structure's order.", "By Löwdin's projections in the DFT code, Ir1's d orbitals hold 8.21 electrons, and dxy + dx²−y² − (dxz + dyz)/2 − dz² is −0.02, with z along the axis of Vzz; Ir2's d orbitals hold 8.15 electrons, and dxy + dx²−y² − (dxz + dyz)/2 − dz² is −0.04, with z along the axis of Vzz. These counts move charge from anions to cations, so they compare only between sites with like neighbours, and to about 0.03 electron. A positive imbalance makes Vzz more positive, but uneven p orbitals, which aren't counted, often outweigh it.", "The isomer shift is against Ir metal, from the density at the nucleus by a straight line that is fitted to the measured shifts of 7 sites. So few sites make the known error itself unsure, and five of them are complex ions, which we calculated in salts of our own choice."]}, "run_times": {"this_property": ["r²SCAN single point with electric field gradients (8 atoms, 2,700 k-points): 4.3 min on 4 vCPUs (Intel Xeon).", "r²SCAN single point with electric field gradients on a coarser k-mesh as a check (8 atoms, 1,344 k-points): 1.9 min on 4 vCPUs (Intel Xeon).", "r²SCAN single point (8 atoms, 648 k-points): 57 s on 4 vCPUs (AMD EPYC).", "Together these used 29 vCPU-minutes."]}}